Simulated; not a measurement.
{"formula": "Nb2FeCoIr2Zn2", "space_group": "P-4m2", "property": "orbital make-up of the electronic states", "method": {"name": "r²SCAN, with Löwdin's projections of the states", "program": "our DFT code", "known_error": "In our tests on 61 crystals, our DFT code and VASP agreed within 0.05 eV on a centre and 1 point on a share nine times in ten, but another choice of orbitals often changes a share by 10 to 60% of itself, and typically moves a centre by 0.1 eV, or by 0.3 for an early metal's d and 0.7 for a metal's p."}, "notes": ["Our DFT code projects the states on free atoms' orbitals, made orthogonal by Löwdin's method, and our own script averages over energy, so counts and shares are approximate.", "A shell's centre is the mean energy of the middle 80% of its filled states, over all its element's atoms, and its marks are the means around their 10% and 90% points. Its count includes its share of the bonds, so a formally empty shell has one too.", "In our tests against measurement (in arXiv:1505.05245 and arXiv:2007.11150), r²SCAN put the d states of Zn and Cd 1.6 to 3.2 eV too high.", "Energies are from the Fermi level, and states are counted down to −12 eV, or −17 for Nb 4d and Zn 3d. A shell may have gaps between its marks, so its centre is a mean and needn't be a level. Weight in a distant band can pull a mark far out, and the centre too.", "Densities of states are of both spins, and are converged to about 5%, except beside narrow peaks and in dips. Those at the Fermi level are averaged over about 0.1 eV, so beside a steep edge they take in its tail.", "The rest of the states lies in shells that aren't named, such as most elements' outer s, or in no orbital, as between the atoms. Most metals' empty p shells aren't projected on, so their neighbours' counts and shares take in part of that weight.", "These states are calculated without spin–orbit coupling, which would split Ir 5d.", "The remaining notes are on the crystal's structure and ground state.", "r²SCAN puts the magnetic metals Cr, Fe and Co too low in energy beside many of their compounds, so one that has been made can seem unstable, most of all where that element is among its competing phases.", "r²SCAN can give a metal moments that are too large, or that the real one lacks, and can choose the wrong order."], "caution": "The crystal's structure or ground state is in some doubt; see the notes after the results.", "structure": {"cell": {"a": 4.326, "c": 6.095}, "sites": [["Nb", "2g", 0, 0.5, 0.2495], ["Fe", "1a", 0, 0, 0], ["Co", "1c", 0.5, 0.5, 0.5], ["Ir", "1b", 0.5, 0.5, 0], ["Ir", "1d", 0, 0, 0.5], ["Zn", "2g", 0, 0.5, 0.7484]], "relaxed_in": "r²SCAN", "starting_structure": "a calculated one from the Open Quantum Materials Database"}, "values": {"filled_shells": {"Nb 4d": {"electrons_per_atom": 4.4, "centre_eV": -3.06, "lower_mark_eV": -5.9, "upper_mark_eV": -0.8}, "Fe 3d": {"electrons_per_atom": 6.8, "centre_eV": -2.31, "lower_mark_eV": -4.2, "upper_mark_eV": -0.5}, "Co 3d": {"electrons_per_atom": 7.8, "centre_eV": -2.21, "lower_mark_eV": -4.0, "upper_mark_eV": -0.8}, "Ir 5d": {"electrons_per_atom": 8.1, "centre_eV": -3.33, "lower_mark_eV": -5.5, "upper_mark_eV": -1.4}, "Zn 3d": {"electrons_per_atom": 9.9, "centre_eV": -7.23, "lower_mark_eV": -7.4, "upper_mark_eV": -6.4}}, "states_at_the_fermi_level_per_eV_per_atom": 0.51, "mean_states_per_eV_per_atom_in_ranges_from_the_fermi_level": {"−1.5 to 0 eV": 0.82, "−0.3 to 0 eV": 0.53, "0 to 0.3 eV": 0.39, "0 to 1.5 eV": 0.42}, "shares_at_the_fermi_level_percent": {"Fe 3d": 36, "Nb 4d": 20, "Ir 5d": 17, "Co 3d": 11, "Zn 3d": 1, "the rest": 16}, "states_at_the_fermi_level_per_eV_per_atom_of_its_element": {"Nb 4d": 0.4, "Fe 3d": 1.46, "Co 3d": 0.45, "Ir 5d": 0.33, "Zn 3d": 0.014}}, "ground_state": {"method": "r²SCAN", "program": "our DFT code", "energy_above_hull_meV_per_atom": 69, "magnetic_order": "antiferromagnetic"}, "notes_on_the_results": {"notes": ["Within 1.5 eV of the Fermi level the density of states, per eV and atom and averaged over about 0.1 eV, is highest (1.14) at −1.30 eV. Within 1.5 eV of the Fermi level it is lowest (0.16) at +1.05 eV.", "The remaining notes are on the crystal's structure and ground state.", "In its magnetic order, a distortion strains the crystal by up to 0.3%, which is averaged out in the structure that is given."]}, "run_times": {"this_property": ["Our DFT code, r²SCAN single point with density of states (16 atoms, 6×6×6 k-mesh, 11×11×11 k-mesh for the density of states, spin-polarised): 4.4 min on 16 vCPUs (AMD EPYC)."]}}